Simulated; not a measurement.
{"formula": "K2AgZnCl5", "space_group": "Cmc2_1", "property": "refractive index and optical absorption", "method": {"name": "r²SCAN+rVV10 by independent particles, moved to HSE06's gap, without excitons, local fields, phonons or spin–orbit coupling", "program": "dft", "known_error": "In our tests on 54 crystals with direct gaps over 1.2 eV, it missed the refractive index measured below the gap by 3% on average, while Abbe numbers were about a quarter too high, and absorption near the edge was often only half the measured."}, "notes": ["The onsets share the error of HSE06's gap. In our tests on 80 compounds of Cu or Ag, HSE06 missed the measured gap by 0.35 eV on average, and was usually too narrow.", "The remaining notes are on the crystal's structure and ground state.", "r²SCAN+rVV10 puts Cu's and Ag's filled d levels too high, so such a compound's gap is typically 1 to 2 eV too narrow, and can close."], "structure": {"cell": {"a": 3.961, "b": 18.058, "c": 12.556}, "sites": [["K", "4a", 0, 0.1317, 0], ["K", "4a", 0, 0.1249, 0.368], ["Ag", "4a", 0, 0.2273, 0.7131], ["Zn", "4a", 0, 0.4365, 0.1196], ["Cl", "4a", 0, 0.044, 0.713], ["Cl", "4a", 0, 0.2965, 0.3473], ["Cl", "4a", 0, 0.3164, 0.0612], ["Cl", "4a", 0, 0.3684, 0.6853], ["Cl", "4a", 0, 0.4974, 0.9631]], "relaxed_in": "r²SCAN+rVV10", "starting_structure": "a calculated one from the Alexandria database"}, "values": {"refractive_index_at_long_wavelengths": 1.72, "electronic_permittivity": 2.97, "refractive_index_at_589_nm": 1.75, "refractive_index_at_589_nm_by_polarisation": {"along a": 1.76, "along b": 1.74, "along c": 1.74}, "birefringence_at_long_wavelengths": 0.013, "birefringence_at_589_nm": 0.014, "abbe_number": 42, "onset_of_direct_absorption_at_1_per_μm_eV": 4.49, "onset_above_band_gap_eV": 0.5, "onset_of_direct_absorption_at_10_per_μm_eV": 6.2, "direct_absorption_at_589_nm_per_μm": 0, "efficiency_of_an_ideal_solar_cell_0.5_μm_thick_by_direct_absorption_percent": 0.0}, "ground_state": {"method": "r²SCAN+rVV10", "program": "dft", "energy_above_hull_meV_per_atom": 30, "magnetic_order": "none"}, "notes_on_the_results": {"notes": ["Every transition is moved up by 1.07 eV, which makes the least direct gap 4.00 eV, as in HSE06. That is also its band gap, to within 0.02 eV.", "The transition across r²SCAN+rVV10's least direct gap, at Γ, is forbidden or nearly so: its Kane energy 2|p|²/m is under 0.01 eV. The first transition at that point whose mean Kane energy is 1 eV or more lies 1.90 eV higher.", "Direct absorption that is under 1 per μm, but can still matter in a thick piece, begins at the least direct gap of 4.00 eV.", "Some polarisation reaches 1 per μm at 4.35 eV, and at 5.06 eV all of them do, a spread of 0.71 eV. By axis, it is first reached at 5.06 eV along a, 4.35 eV along b and 4.91 eV along c."]}, "run_times": {"this_property": ["HSE06 single point with band energies (18 atoms, 24 k-points, bands at 3 k-points): 76 s on 16 vCPUs (Intel Xeon).", "r²SCAN+rVV10 single point with independent-particle optics (18 atoms, 81 k-points, 166 bands, k·p interpolation between the k-points): 58 s on 16 vCPUs (Intel Xeon).", "r²SCAN+rVV10 single point with independent-particle optics (18 atoms, 81 k-points, 1 k-point for the optics, 37 empty bands): 47 s on 16 vCPUs (Intel Xeon).", "Together these used 48 vCPU-minutes."]}}